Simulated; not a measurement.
{"formula": "SrCaHf2O6", "space_group": "Pmc2_1", "property": "infrared spectrum", "method": {"name": "r²SCAN, from the harmonic vibrations at Γ and the Born charges", "program": "dft", "known_error": "In our tests of r²SCAN on 200 measured infrared and Raman lines of 41 crystals, half of the frequencies were within 1.6% and nine in ten within 7%, soft ones worst, but no intensity was compared with a measurement."}, "notes": ["By symmetry, the optical modes are 13A2, seen in Raman spectra alone; and 16A1 + 12B1 + 16B2, seen in both Raman and infrared spectra.", "Only a few kinds of bond are examined in naming a mode's motion, so it may also stretch others.", "The lines are at their harmonic, transverse frequencies. Stability away from Γ wasn't calculated. Intensities are areas, averaged over directions and for a mole of the formula as it's written. A relative one has the largest as 100, and is null where symmetry forbids the line. Brackets give the direction of the field that is absorbed. Only the main shares of the kinetic energy are given.", "The values leave out spin–orbit coupling.", "The remaining notes are on the crystal's structure and ground state.", "The gap in r²SCAN is typically 20 to 30% too narrow, by our tests."], "structure": {"cell": {"a": 8.074, "b": 5.661, "c": 5.77}, "sites": [["Sr", "2a", 0, 0.2396, 0], ["Ca", "2b", 0.5, 0.2573, 0.0815], ["Hf", "4c", 0.2549, 0.2489, 0.5367], ["O", "2a", 0, 0.3242, 0.5529], ["O", "2b", 0.5, 0.1512, 0.4994], ["O", "4c", 0.2118, 0.0429, 0.244], ["O", "4c", 0.3031, 0.4548, 0.8301]], "relaxed_in": "r²SCAN", "starting_structure": "a calculated one from the Alexandria database"}, "values": {"infrared_active_lines": 44, "strongest_line_cm-1": 226, "its_intensity_km_per_mol": 1600, "total_intensity_km_per_mol": 10903, "highest_polar_longitudinal_frequency_cm-1": 778, "lines": [{"frequency_cm-1": 88, "symmetry": "A2", "relative_intensity": null, "raman_active": true, "kinetic_energy": "Hf 75%"}, {"frequency_cm-1": 93, "symmetry": "B1 (∥ a)", "relative_intensity": 5, "raman_active": true, "kinetic_energy": "Hf 81%, O 18%"}, {"frequency_cm-1": 104, "symmetry": "A1 (∥ c)", "relative_intensity": 4, "raman_active": true, "kinetic_energy": "Hf 39%, Sr 25%, Ca 21%"}, {"frequency_cm-1": 104, "symmetry": "B2 (∥ b)", "relative_intensity": 2, "raman_active": true, "kinetic_energy": "Sr 45%, Hf 35%"}, {"frequency_cm-1": 112, "symmetry": "A2", "relative_intensity": null, "raman_active": true, "kinetic_energy": "Hf 98%"}, {"frequency_cm-1": 123, "symmetry": "A1 (∥ c)", "relative_intensity": 0, "raman_active": true, "kinetic_energy": "O 58%, Sr 32%"}, {"frequency_cm-1": 128, "symmetry": "B1 (∥ a)", "relative_intensity": 25, "raman_active": true, "kinetic_energy": "Sr 37%, O 27%, Hf 18%"}, {"frequency_cm-1": 130, "symmetry": "A1 (∥ c)", "relative_intensity": 0, "raman_active": true, "kinetic_energy": "Sr 72%"}, {"frequency_cm-1": 132, "symmetry": "A2", "relative_intensity": null, "raman_active": true, "kinetic_energy": "Sr 73%"}, {"frequency_cm-1": 142, "symmetry": "B2 (∥ b)", "relative_intensity": 0, "raman_active": true, "kinetic_energy": "Sr 74%"}, {"frequency_cm-1": 152, "symmetry": "A2", "relative_intensity": null, "raman_active": true, "kinetic_energy": "Ca 74%"}, {"frequency_cm-1": 163, "symmetry": "B2 (∥ b)", "relative_intensity": 18, "raman_active": true, "kinetic_energy": "Ca 51%, O 41%"}, {"frequency_cm-1": 164, "symmetry": "A1 (∥ c)", "relative_intensity": 16, "raman_active": true, "kinetic_energy": "Hf 59%, O 29%"}, {"frequency_cm-1": 169, "symmetry": "B1 (∥ a)", "relative_intensity": 9, "raman_active": true, "kinetic_energy": "O 75%"}, {"frequency_cm-1": 174, "symmetry": "B2 (∥ b)", "relative_intensity": 2, "raman_active": true, "kinetic_energy": "Sr 40%, Ca 32%, O 20%"}, {"frequency_cm-1": 181, "symmetry": "A1 (∥ c)", "relative_intensity": 2, "raman_active": true, "kinetic_energy": "Ca 72%, Hf 24%"}, {"frequency_cm-1": 181, "symmetry": "B2 (∥ b)", "relative_intensity": 13, "raman_active": true, "kinetic_energy": "Hf 51%, O 28%"}, {"frequency_cm-1": 182, "symmetry": "B1 (∥ a)", "relative_intensity": 37, "raman_active": true, "kinetic_energy": "O 53%, Hf 25%"}, {"frequency_cm-1": 194, "symmetry": "A2", "relative_intensity": null, "raman_active": true, "kinetic_energy": "O 62%, Hf 37%"}, {"frequency_cm-1": 196, "symmetry": "B2 (∥ b)", "relative_intensity": 31, "raman_active": true, "kinetic_energy": "O 64%, Hf 28%"}, {"frequency_cm-1": 196, "symmetry": "B1 (∥ a)", "relative_intensity": 10, "raman_active": true, "kinetic_energy": "Hf 47%, Ca 19%, O 17%"}, {"frequency_cm-1": 210, "symmetry": "A1 (∥ c)", "relative_intensity": 0, "raman_active": true, "kinetic_energy": "Sr 39%, O 30%, Hf 18%"}, {"frequency_cm-1": 214, "symmetry": "A2", "relative_intensity": null, "raman_active": true, "kinetic_energy": "Hf 56%, O 44%"}, {"frequency_cm-1": 226, "symmetry": "A1 (∥ c)", "relative_intensity": 100, "raman_active": true, "kinetic_energy": "O 76%, Hf 17%"}, {"frequency_cm-1": 226, "symmetry": "B2 (∥ b)", "relative_intensity": 3, "raman_active": true, "kinetic_energy": "Ca 38%, O 35%, Hf 23%"}, {"frequency_cm-1": 233, "symmetry": "B1 (∥ a)", "relative_intensity": 9, "raman_active": true, "kinetic_energy": "Hf 38%, Ca 33%, O 28%"}, {"frequency_cm-1": 244, "symmetry": "B2 (∥ b)", "relative_intensity": 26, "raman_active": true, "kinetic_energy": "O 48%, Hf 38%"}, {"frequency_cm-1": 245, "symmetry": "A1 (∥ c)", "relative_intensity": 19, "raman_active": true, "kinetic_energy": "O 86%"}, {"frequency_cm-1": 266, "symmetry": "A1 (∥ c)", "relative_intensity": 8, "raman_active": true, "kinetic_energy": "Ca 45%, Hf 27%, O 24%"}, {"frequency_cm-1": 284, "symmetry": "A1 (∥ c)", "relative_intensity": 2, "raman_active": true, "kinetic_energy": "O 98%"}, {"frequency_cm-1": 285, "symmetry": "A2", "relative_intensity": null, "raman_active": true, "kinetic_energy": "O 78%"}, {"frequency_cm-1": 292, "symmetry": "B1 (∥ a)", "relative_intensity": 54, "raman_active": true, "kinetic_energy": "O 77%, Hf 18%"}, {"frequency_cm-1": 307, "symmetry": "B2 (∥ b)", "relative_intensity": 50, "raman_active": true, "kinetic_energy": "O 80%"}, {"frequency_cm-1": 317, "symmetry": "A2", "relative_intensity": null, "raman_active": true, "kinetic_energy": "O 92%"}, {"frequency_cm-1": 324, "symmetry": "A1 (∥ c)", "relative_intensity": 0, "raman_active": true, "kinetic_energy": "O 97%"}, {"frequency_cm-1": 331, "symmetry": "B2 (∥ b)", "relative_intensity": 21, "raman_active": true, "kinetic_energy": "O 76%, Hf 19%"}, {"frequency_cm-1": 346, "symmetry": "B1 (∥ a)", "relative_intensity": 8, "raman_active": true, "kinetic_energy": "O 91%"}, {"frequency_cm-1": 347, "symmetry": "B2 (∥ b)", "relative_intensity": 3, "raman_active": true, "kinetic_energy": "O 97%"}, {"frequency_cm-1": 367, "symmetry": "B2 (∥ b)", "relative_intensity": 0, "raman_active": true, "kinetic_energy": "O 89%"}, {"frequency_cm-1": 376, "symmetry": "A1 (∥ c)", "relative_intensity": 2, "raman_active": true, "kinetic_energy": "O 83%"}, {"frequency_cm-1": 419, "symmetry": "B2 (∥ b)", "relative_intensity": 0, "raman_active": true, "kinetic_energy": "O 97%"}, {"frequency_cm-1": 427, "symmetry": "A2", "relative_intensity": null, "raman_active": true, "kinetic_energy": "O 99%"}, {"frequency_cm-1": 427, "symmetry": "A1 (∥ c)", "relative_intensity": 0, "raman_active": true, "kinetic_energy": "O 96%"}, {"frequency_cm-1": 457, "symmetry": "A1 (∥ c)", "relative_intensity": 5, "raman_active": true, "kinetic_energy": "O 88%"}, {"frequency_cm-1": 462, "symmetry": "B2 (∥ b)", "relative_intensity": 2, "raman_active": true, "kinetic_energy": "O 100%"}, {"frequency_cm-1": 487, "symmetry": "A2", "relative_intensity": null, "raman_active": true, "kinetic_energy": "O 99%", "motion": "stretches Hf–O"}, {"frequency_cm-1": 500, "symmetry": "B1 (∥ a)", "relative_intensity": 0, "raman_active": true, "kinetic_energy": "O 99%", "motion": "stretches Hf–O"}, {"frequency_cm-1": 516, "symmetry": "A1 (∥ c)", "relative_intensity": 71, "raman_active": true, "kinetic_energy": "O 99%", "motion": "stretches Hf–O"}, {"frequency_cm-1": 517, "symmetry": "A2", "relative_intensity": null, "raman_active": true, "kinetic_energy": "O 99%", "motion": "stretches Hf–O"}, {"frequency_cm-1": 521, "symmetry": "B1 (∥ a)", "relative_intensity": 63, "raman_active": true, "kinetic_energy": "O 99%", "motion": "stretches Hf–O"}, {"frequency_cm-1": 536, "symmetry": "B2 (∥ b)", "relative_intensity": 57, "raman_active": true, "kinetic_energy": "O 99%", "motion": "stretches Hf–O"}, {"frequency_cm-1": 583, "symmetry": "B1 (∥ a)", "relative_intensity": 0, "raman_active": true, "kinetic_energy": "O 100%", "motion": "stretches Hf–O"}, {"frequency_cm-1": 585, "symmetry": "A2", "relative_intensity": null, "raman_active": true, "kinetic_energy": "O 100%", "motion": "stretches Hf–O"}, {"frequency_cm-1": 589, "symmetry": "A1 (∥ c)", "relative_intensity": 2, "raman_active": true, "kinetic_energy": "O 100%", "motion": "stretches Hf–O"}, {"frequency_cm-1": 741, "symmetry": "B1 (∥ a)", "relative_intensity": 2, "raman_active": true, "kinetic_energy": "O 98%", "motion": "stretches Hf–O"}, {"frequency_cm-1": 777, "symmetry": "B2 (∥ b)", "relative_intensity": 0, "raman_active": true, "kinetic_energy": "O 100%", "motion": "stretches Hf–O"}, {"frequency_cm-1": 803, "symmetry": "A2", "relative_intensity": null, "raman_active": true, "kinetic_energy": "O 100%", "motion": "stretches Hf–O"}]}, "ground_state": {"method": "r²SCAN", "program": "dft", "energy_above_hull_meV_per_atom": 10, "magnetic_order": "none"}, "notes_on_the_results": {"notes": ["The Born charges, as means over directions and each element's atoms, are 2.46 for Sr, 2.44 for Ca, 5.57 for Hf and −2.67 for O. A line's dipole needn't follow from the mean Born charges, since their principal values run from −4.32 to −1.74 for O."]}, "run_times": {"this_property": ["r²SCAN DFPT Γ-point phonons, permittivity and Born charges with their ground state (20 atoms, 36 k-points, further k-points of its own for the field's response): 96 s on 16 vCPUs (Intel Xeon)."]}}